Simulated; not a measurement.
{"film": "amorphous In–Ga–Zn oxide (In:Ga:Zn = 2:3:1)", "defect": "an oxygen vacancy", "series": "Oxygen vacancies in amorphous In–Ga–Zn oxide (In:Ga:Zn = 2:3:1), from site to site", "method": "Plane-wave PAW DFT in our DFT code, at the one k-point (¼, ¼, ¼) and at the film's own fixed lattice. r²SCAN found the structures, with the middle of a smooth cutoff at 330 eV in the searches and then at 540 eV. HSE06, DD-PBE0 and HISS are single points at those structures, at 510 eV. DD-PBE0 has 1/ε∞ = 0.282 of exact exchange, by the film's calculated ε∞, and HISS is a double range-separated hybrid. An even number of electrons was relaxed without spin, and then tested for a lower magnetic state in r²SCAN, but in the hybrids only at saddles with a narrow gap. \"HSE06, relaxed\" is no single point, but has each structure converged again in HSE06. At each charge DFT relaxed starting structures about the site, and for a full shell that stayed there a learned potential proposed more. The lowest form at the site was taken, which needn't be the lowest in the cell. Where hops were searched, it then settled, step by step, into any lower minimum that it reaches with its electrons kept, either over less than 0.2 eV or, if that minimum is no hop away, by a way no higher than its lowest hop. Values are for the settled form unless they say otherwise. A vacancy lies at that O site of the perfect film which is left over when all O are matched to those by the least movement, so it can move while trapped electrons stay on some of the same metals. An ionised one often settles at another site, and its main level then includes that move. Annealing, which wasn't done, would let an ionised one find lower sites and the glass close up further about it, and so raise its levels. A formation energy has the Fermi level at the conduction edge, counts O from ½O₂ and H from ½H₂ at rest, and has Kumagai and Oba's correction for a charge's images. A level (q/q′) is the Fermi level at which those charges tie. Levels are counted from the same method's conduction edge in the perfect cell, with its atoms at rest, so a negative one is in the gap and a positive one in the band. That edge is at Γ, from a 2×2×2 mesh. Electrons that spread over more than a quarter of the atoms are the band's, and give no value. Atoms' shares and charges, lengths and harmonic wavenumbers are r²SCAN's. A free energy adds the ideal gas and three modes for each atom that comes or goes, and no other change in the film's vibrations or edges. To see whether the glass itself had relaxed, each full shell's form was undone, with any missing O put back in the best of up to 25 holes. A form one hop away wasn't, and may include such a gain. It's the end of one of the lowest few hops, and others may end lower. In, Ga and Zn count as bonded to O within 2.65, 2.35 and 2.5 Å, and to H within 2.45, 2.2 and 2.25. A bond to O is broken or made if it passes that by 0.15 Å on both sides. Coordinates are in Å from the O, the vacant site, the H or the middle of two H.", "film's_making": "The film is modelled by 8 cubic, periodic and stoichiometric cells of 174 atoms, with no surface and no hydrogen of their own. A learned potential cooled each from a melt, at 10 K/ps from 1,900 to 700 K, at no pressure. r²SCAN relaxed the cells to zero pressure, though a cube keeps a shear stress of about 1 GPa, and aged them: it put a vacancy (neutral, and +2) or a proton at each O, or a hydride beside each metal atom, relaxed, undid that and relaxed again, and kept any form that was over 0.04 eV lower with no O–O or metal–metal bond. A wider search can still find lower ones. A sputtered or ALD film isn't made so, and its structure may differ.", "known_errors": "At 34 sites r²SCAN's search was repeated with twice the effort and another seed. Of their 60 forms, 49 kept their energy within 0.05 eV. Seven came out lower, by up to 0.4 eV (about 30% of r²SCAN's gap), and four higher, by up to 0.75. Forms in five compositions were relaxed again in cells eight times as large, in r²SCAN at the lower cutoff and with no new search. Some bare vacancies then gave their electrons to the band, and fell by 0.4 to 1.5 eV (30% of r²SCAN's gap or more), so the small cell can hold forms that a film wouldn't. They were all three neutral ones whose filled level lay within 0.3 eV of the conduction edge, three of 13 from there to 0.7, and seven of nine at +1 within 0.6, but none of 13 deeper forms. With electrons kept at the defect, 39 levels moved by 0.05 eV (root mean square; 4% of that gap), and 81 formation energies by 0.06, but 20 others, in which more than five atoms move over 0.5 Å, by 0.18 (15%). At the same structures, 16 r²SCAN levels differed in VASP by 0.04 eV, and 40 formation energies by 0.07 (root mean squares; 3 and 5% of the gap). From each method's conduction edge, 29 levels lay on average 0.57 eV higher in r²SCAN than in the RPA with G₀W₀'s edge, and 0.40 higher in HSE06 (19 and 14% of G₀W₀'s gap). DD-PBE0's and HISS's differed from the RPA's by 2 and 5% of it (root mean squares), though their gaps are 17% wider. Where the ionised vacancy barely stays at its site, how far it settles depends on the search. ", "lab_check": "We found no measured thermodynamic level or formation energy of this defect in an amorphous film, so those and their trends with composition are unchecked. In crystalline ZnO, each method makes the vacancy deep, with no stable +1 charge, as is observed. Its filled level's depth there was 32% (1.0 eV) less than its absorption peak's energy in HSE06, which misses our bar of 0.8 eV, and 9 to 11% less in DD-PBE0 and HISS. With no bar set, 53 neutral vacancies' filled levels in amorphous InGaZnO₄ were compared with the mean optical depths of states in two sorts of transistor, which were put down to vacancies only by comparison with DFT. On average HSE06's were 17 and 31% too shallow, DD-PBE0's 36 and 13% too deep, and HISS's within 15%. HSE06's gap of amorphous InGaZnO₄ is 21% under measured ones, and DD-PBE0's and HISS's are 8 to 9% over.", "cell": {"atoms": "In24 Ga36 Zn12 O102", "side_Å": 13.03, "film's_density_g/cm³": 5.81}, "site": "cell 1, site 86 (InGa2), an O that was chosen at random, apart from its cell's others, but its defect then led to a lower form of the cell, in which it needn't be a typical one", "that_O_in_the_perfect_film": {"its_metals_(and_how_many_O_each_has)": "Ga at 1.84 Å (4 O), Ga at 1.99 Å (5 O), In at 2.15 Å (5 O)", "Bader_charge_e": -1.31, "electron's_potential_energy_over_the_mean_at_O_eV": 0.17, "atoms_within_3.5_Å_xyz": "O 0.00 0.00 0.00; Ga -1.19 1.31 -0.50; Ga 1.87 0.62 0.29; In -0.32 -1.56 1.45; O 1.25 1.76 1.73; O 2.53 -1.14 -0.15; O -0.06 2.82 -0.59; O -1.76 0.92 -2.30; O 0.18 -3.05 0.08; O 1.33 -1.05 2.58; O -1.95 -0.68 2.31; O 2.47 1.77 -0.99; Zn -0.49 -0.14 -3.37; O -2.69 2.10 0.19; In 1.71 -2.62 -1.43; O 0.56 -1.70 -2.96"}, "cell's_gap_eV": {"r²SCAN": 1.72, "HSE06": 2.87, "DD-PBE0": 3.9, "HISS": 3.83, "HSE06, relaxed": 2.88}, "calculated_static_permittivity_in_the_correction": 12.9, "charges": [{"charge": "+2", "starting_structures": "28, of which 6 went to another place or bonding", "film's_change": {"furthest_move": "Zn by 3.34 Å", "move_over_0.5_Å": "2 Zn, 2 Ga and 7 O", "bonds_broken": "3 Ga–O and 5 Zn–O", "bonds_made": "1 In–O, 3 Ga–O and 3 Zn–O"}, "atoms_within_3.5_Å_xyz": "O 0.90 1.46 1.42; Ga 2.26 0.66 0.47; In -0.38 -1.76 1.80; O 2.54 -1.10 -0.11; O -0.01 2.74 -0.79; O 0.10 -2.87 0.12; O -1.94 -0.53 2.18; O 1.39 -1.11 2.59; O -1.93 0.82 -2.60; Ga -1.59 2.42 -1.71; In 1.68 -2.59 -1.37; O 2.79 1.68 -0.91; Ga 1.43 2.45 -1.90; O 0.60 -1.66 -2.94; Zn 0.96 0.68 3.23; Zn -0.49 -0.15 -3.43", "formation_energy_eV": {"r²SCAN": 2.21, "HSE06": 2.36, "DD-PBE0": 3.23, "HISS": 3.26, "HSE06, relaxed": 2.42}, "of_which_the_images'_correction_in_r²SCAN_eV": 0.35}, {"charge": "+1", "starting_structures": "4, of which 1 gave electrons to the conduction band", "trapped_electrons": {"of_the_highest_filled_level": "Ga with 3 O has 24% (and gains 0.45 e), In with 4 O has 15% (and gains 0.31 e)", "closest_of_those_metals": "Ga–In at 2.95 Å, against 3.57 in the perfect film"}, "film's_change": {"furthest_move": "Zn by 0.87 Å", "move_over_0.5_Å": "1 Zn, 1 In and 2 O", "bonds_broken": "2 In–O and 1 Zn–O", "bonds_made": "1 In–O and 1 Zn–O"}, "trapped_electrons'_Kohn–Sham_level_eV": {"r²SCAN": -1.41, "HSE06": -2.13, "DD-PBE0": -3.09, "HISS": -2.87, "HSE06, relaxed": -2.06}, "formation_energy_eV": {"r²SCAN": 4.39, "HSE06": 4.51, "DD-PBE0": 5.01, "HISS": 5.31, "HSE06, relaxed": 4.54}, "of_which_the_images'_correction_in_r²SCAN_eV": 0.11}, {"charge": "0", "starting_structures": "27, of which 3 gave electrons to the conduction band", "trapped_electrons": {"of_the_highest_filled_level": "Ga with 3 O has 19% (and gains 0.62 e), In with 3 O has 17% (and gains 0.59 e)", "closest_of_those_metals": "Ga–In at 2.65 Å, against 3.57 in the perfect film"}, "film's_change": {"furthest_move": "In by 0.88 Å", "move_over_0.5_Å": "1 In and 1 Zn", "bonds_broken": "1 In–O and 1 Zn–O", "bonds_made": "1 Zn–O"}, "atoms_within_3.5_Å_xyz": "In -0.40 -0.81 0.99; Ga -1.26 1.20 -0.51; O 0.97 1.52 1.52; Ga 2.23 0.82 0.35; O 2.47 -0.98 -0.19; O 0.04 -2.72 0.16; O -0.08 2.70 -0.65; O 1.17 -1.11 2.44; O -1.78 0.91 -2.36; O -1.95 -0.82 2.41; In 1.59 -2.61 -1.32; O 2.60 1.84 -1.07; O 0.58 -1.67 -2.94; Zn -0.48 -0.13 -3.42; Zn 0.92 0.60 3.31", "trapped_electrons'_Kohn–Sham_level_eV": {"r²SCAN": -1.34, "HSE06": -2.06, "DD-PBE0": -3.0, "HISS": -2.74, "HSE06, relaxed": -2.06}, "formation_energy_eV": {"r²SCAN": 3.4, "HSE06": 3.2, "DD-PBE0": 3.26, "HISS": 3.57, "HSE06, relaxed": 3.19}}], "level_(+2/0)_from_the_conduction_edge_eV": {"r²SCAN": 0.59, "HSE06": 0.42, "DD-PBE0": 0.01, "HISS": 0.15, "HSE06, relaxed": 0.38}, "stable_charge_at_the_conduction_edge,_before_any_hop": {"r²SCAN": "+2", "HSE06": "+2", "DD-PBE0": "+2", "HISS": "+2", "HSE06, relaxed": "+2"}, "those_methods_agree_on_it": true, "levels_with_every_charge_at_the_chosen_site_eV": {"(+2/+1)": {"r²SCAN": 2.17, "HSE06": 2.14, "DD-PBE0": 1.78, "HISS": 2.05, "HSE06, relaxed": 2.11}, "(+1/0)": {"r²SCAN": -0.98, "HSE06": -1.31, "DD-PBE0": -1.75, "HISS": -1.74, "HSE06, relaxed": -1.34}}, "correlation_energy_U_there,_the_second_electron's_level_less_the_first's_eV": {"r²SCAN": -3.16, "HSE06": -3.45, "DD-PBE0": -3.54, "HISS": -3.79, "HSE06, relaxed": -3.45}, "notes": ["Adding this defect and undoing it lowered the cell by 0.43 eV in r²SCAN, so the search began again from the lower cell, in which the chosen O may have moved, and all values are counted from that.", "At charge +2, the film doesn't go back once the defect is undone, but in r²SCAN stays 0.05 eV over where it began.", "At charge +1, the program warns of unconfirmed_state in r²SCAN, HSE06, DD-PBE0, HISS and relaxed HSE06."], "note_on_the_runs": "A run of rough relaxations has up to four, with the time of all and the steps of the longest.", "run_times": ["rough r²SCAN relaxations of a search, in our DFT code, 24 runs (173 to 174 atoms): 52 to 503 s each on 8 vCPUs (AMD EPYC, Intel Xeon).", "relaxations with a learned potential, and not DFT, 6 runs (173 atoms): 6 to 10 s each on one shared H100.", "rough r²SCAN relaxations of a search, in our DFT code, 66 runs (173 to 174 atoms): 63 to 2,336 s each on 4 vCPUs (AMD EPYC, Intel Xeon).", "r²SCAN relaxation and single point, in our DFT code, 6 runs (173 to 174 atoms): 158 to 684 s each on 8 vCPUs (AMD EPYC, Intel Xeon).", "single points in HSE06, DD-PBE0, HISS, with the search for lower states, in our DFT code, 3 runs (173 to 174 atoms): 41 to 165 s each on one H100.", "HSE06 relaxation and single point, in our DFT code, 2 runs (173 to 174 atoms): 22 to 28 s each on one H100.", "HSE06 relaxation and single point, in our DFT code, 2 runs (173 atoms): 682 to 3,601 s each on 16 vCPUs (Intel Xeon 6975P-C).", "single points in HSE06, DD-PBE0, HISS, with the search for lower states, in our DFT code (173 atoms): 751 s on 16 vCPUs (AMD EPYC 9R45).", "the molecule O₂ in each method, in our DFT code (2 atoms): 42 s on one H200.", "r²SCAN force constants by finite differences, in our DFT code (174 atoms): 169 s on 8 vCPUs (AMD EPYC).", "rough r²SCAN relaxations of a search, in our DFT code (174 atoms): 13 s on one H200.", "single points in r²SCAN, HSE06, DD-PBE0, HISS, with the search for lower states, in our DFT code (174 atoms): 137 s on one H100.", "single points in HSE06, with the search for lower states, in our DFT code (174 atoms): 40 s on one H100.", "r²SCAN relaxation and single point, in our DFT code (174 atoms): 17 s on one H200."]}